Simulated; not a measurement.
{"formula": "ZrAl2", "space_group": "P6_3/mmc", "property": "Bader charges", "method": {"name": "r²SCAN, with Bader's analysis of the density", "program": "our DFT code", "known_error": "In our tests on over 100 crystals, our DFT code's and VASP's mean charges of an element differed by 0.01 e in the median, and by about 0.3 e at most, in perchlorates, where our DFT code's match a calculation with all the electrons."}, "notes": ["Sites are numbered by element in the order of the structure's list, and are given only where an element's atoms differ by 0.05 e or more.", "A Bader charge is not an oxidation state: in a salt it's usually smaller, and in an alloy it also counts how the atoms share the space.", "Our own script averages the atoms' charges, and gives any maximum of the density on a bond between two like atoms of a non-metal or metalloid to those atoms.", "Electrons between the atoms, as in an electride, count as an atom's unless the density has a maximum there.", "The remaining notes are on the crystal's structure and ground state.", "A crystal with this formula and space group has been made, but this one began from another, predicted structure, and needn't have the same arrangement of atoms."], "values": {"mean_charges_e": {"Zr": 0.95, "Al": -0.47}, "charges_of_unlike_sites_e": {"Al1": -0.4, "Al2": -0.48, "Al3": -0.51}, "mean_basin_volumes_Å3": {"Zr": 17.5, "Al": 17.6}}, "structure": {"cell": {"a": 5.293, "c": 17.398}, "sites": [["Zr", "4e", 0, 0, 0.0919], ["Zr", "4f", "1/3", "2/3", 0.1568], ["Al", "4f", "1/3", "2/3", 0.626], ["Al", "6g", 0.5, 0, 0], ["Al", "6h", 0.8379, 0.6758, 0.25]], "relaxed_in": "r²SCAN", "starting_structure": "a calculated one from the Open Quantum Materials Database"}, "ground_state": {"method": "r²SCAN", "program": "our DFT code", "energy_above_hull_meV_per_atom": 0, "magnetic_order": "none"}, "run_times": {"this_property": ["Our DFT code, r²SCAN single point with Bader charges (24 atoms, 300 k-points): 11 s on 16 vCPUs (AMD EPYC)."]}}